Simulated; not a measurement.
{"formula": "Cs4CaNp3O12", "space_group": "Im-3m", "property": "magnetic ground state among collinear orders", "method": {"name": "r²SCAN", "program": "dft", "known_error": "On compounds of Ce, Yb and the actinides in our tests, it told rightly whether a magnet has a net moment or is an antiferromagnet in 29 of 41, and gave moments to 30 of 43 that have no magnetic order."}, "notes": ["The moments are spins alone, and a site's is that within a sphere whose radius is about 0.4 of its atom's shortest bond.", "A label such as O2 counts that element's sites, in the structure's order.", "The values with spin–orbit coupling rest on a further run, with no atom moved and the spins started along c. All the others leave it out. A small change in an actinide's spin doesn't show that the coupling matters little.", "A partly filled 5f shell has several states in r²SCAN, and a calculation can end in one that is up to 0.1 eV per atom above the lowest, with another gap and another ranking of the magnetic orders.", "The moments on neptunium are the spins alone, without the orbital moment, which opposes the spin and is usually as large or larger. The real moments on neptunium, and their order, may be quite different, or they may vanish.", "r²SCAN puts the filled 5f levels of neptunium too high and the empty ones too low, so the real gap may be much wider than r²SCAN's, as it was by 1.5 to 2 eV in our tests of three dioxides.", "With spin–orbit coupling a gap in r²SCAN is usually too narrow, so it needn't be nearer the real one than the gap without."], "caution": "Some of these results are doubtful; see the notes after them.", "structure": {"cell": {"a": 8.775}, "sites": [["Cs", "8c", 0.25, 0.25, 0.25], ["Ca", "2a", 0, 0, 0], ["Np", "6b", 0, 0.5, 0.5], ["O", "12d", 0.25, 0, 0.5], ["O", "12e", 0.2805, 0, 0]], "relaxed_in": "r²SCAN", "starting_structure": "a calculated one from the Alexandria database"}, "values": {"magnetic_order": "antiferromagnetic", "kind_of_order_is_decided_in_this_method": true, "net_moment_μB_per_formula_unit": 0.0, "site_moments_μB": {"Np": [0.97, -0.97], "O2": [0.05, -0.05]}, "with_spin_orbit": {"sizes_of_spin_moments_μB": {"Np": 0.9}}, "without_it_on_the_same_k_points": {"sizes_of_spin_moments_μB": {"Np": 0.97}}, "list_of_orders": [{"order": "the ground state's order (spins opposed in all of the Np–Np pairs at 4.39 Å)", "energy_meV_per_magnetic_atom": -13.4}, {"order": "spins opposed in 2/3 of the Np–Np pairs at 4.39 Å", "energy_meV_per_magnetic_atom": -8.7}, {"order": "spins opposed in 1/3 of the Np–Np pairs at 4.39 Å", "energy_meV_per_magnetic_atom": -4.7}, {"order": "parallel spins", "energy_meV_per_magnetic_atom": 0}]}, "ground_state": {"method": "r²SCAN", "program": "dft", "energy_above_hull_meV_per_atom": 30}, "notes_on_the_results": {"notes": ["By their coarse meshes of k-points, the list's energies can be several meV off.", "Spins are opposed in all of the Np–Np pairs at 4.39 Å and in none at 6.20 Å. The spins form alternating (111) layers, 2.5 Å apart. The pairs that O bridges at over 140° are Np–O–Np at 4.39 Å (180°), all opposed.", "This is the lowest state found from five collinear starts. The list's distances and energies, per Np, are from rougher runs with fewer k-points, on the structure relaxed from parallel spins. With the full k-points, and relaxed only where that promised a gain, this state lies 13.1 meV per Np below parallel spins. Relaxing this order promised next to no gain, so its structure is the one to which the parallel start relaxed. The list leaves out the state without moments, which lies at +657.", "The ground state's band edges weren't searched for again with spin–orbit coupling, so its gap with that may be too wide."]}}